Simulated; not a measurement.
{"formula": "La2Fe2B2C", "space_group": "C2/m", "property": "Bader charges", "method": {"name": "r²SCAN, with Bader's analysis of the density", "program": "our DFT code", "known_error": "In our tests on over 100 crystals, our DFT code's and VASP's mean charges of an element differed by 0.01 e in the median, and by about 0.3 e at most, in perchlorates, where our DFT code's match a calculation with all the electrons."}, "notes": ["A Bader charge is not an oxidation state: in a salt it's usually smaller, and in an alloy it also counts how the atoms share the space.", "Our own script averages the atoms' charges, and gives any maximum of the density on a bond between two like atoms of a non-metal or metalloid to those atoms.", "Electrons between the atoms, as in an electride, count as an atom's unless the density has a maximum there.", "The remaining notes are on the crystal's structure and ground state.", "r²SCAN puts the magnetic metals Cr, Fe and Co too low in energy beside many of their compounds, so one that has been made can seem unstable, most of all where that element is among its competing phases.", "r²SCAN can give a metal moments that are too large, or that the real one lacks, and can choose the wrong order."], "structure": {"cell": {"a": 10.43, "b": 3.676, "c": 6.809, "beta": 124.35}, "sites": [["La", "4i", 0.4401, 0, 0.6849], ["Fe", "4i", 0.1971, 0, 0.0802], ["B", "4i", 0.2131, 0, 0.7987], ["C", "2a", 0, 0, 0]], "relaxed_in": "r²SCAN", "starting_structure": "a calculated one from the Alexandria database"}, "values": {"mean_charges_e": {"La": 1.5, "Fe": 0.13, "B": -0.93, "C": -1.41}, "mean_basin_volumes_Å3": {"La": 21.3, "Fe": 12.0, "B": 14.5, "C": 12.1}}, "ground_state": {"method": "r²SCAN", "program": "our DFT code", "energy_above_hull_meV_per_atom": 106, "magnetic_order": "antiferromagnetic"}, "run_times": {"this_property": ["Our DFT code, r²SCAN single point with Bader charges (14 atoms, 480 k-points, spin-polarised): 97 s on 16 vCPUs (AMD EPYC)."]}}